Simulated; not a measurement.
{"formula": "Ca5Sn2As6", "space_group": "Pbam", "property": "self-trapping of a carrier as a small polaron", "of": {"carrier": "hole"}, "method": {"name": "r²SCAN+rVV10 supercell at one k-point, searched from several distortions in PBEsol, with the carrier's self-interaction avoided by taking its energy from an orbital of the distorted, neutral cell and its forces from a run with a twentieth of it, and corrected for the cell's size", "program": "VASP 6.6.1, with our DFT code for the permittivities, and pydefect 0.10.1 for the correction", "known_error": "In 34 cases in oxides and halides, of which only three were free holes, it agreed with measurement on whether a carrier traps itself."}, "notes": ["Only a few of the crystal's bonds and sites were distorted, so a trap elsewhere isn't ruled out.", "The values leave out spin–orbit coupling."], "caution": "The crystal's structure or ground state is in some doubt; see the notes after the results.", "values": {"trapping_energy_eV": 0.0}, "structure": {"cell": {"a": 11.806, "b": 13.577, "c": 4.124}, "sites": [["Ca", "2a", 0, 0, 0], ["Ca", "4g", 0.1234, 0.2396, 0], ["Ca", "4g", 0.128, 0.5656, 0], ["Sn", "4h", 0.2141, 0.8927, 0.5], ["As", "4g", 0.1259, 0.7982, 0], ["As", "4h", 0.0674, 0.3877, 0.5], ["As", "4h", 0.1693, 0.0808, 0.5]], "relaxed_in": "r²SCAN+rVV10", "starting_structure": "a calculated one from the Materials Project"}, "ground_state": {"method": "r²SCAN+rVV10", "program": "our DFT code", "energy_above_hull_meV_per_atom": 0, "magnetic_order": "none"}, "notes_on_the_results": {"notes": ["The supercell has 78 atoms, and its images lie 11.8 Å apart. In that cell, at one mean-value k-point, away from Γ, VASP relaxed four starting distortions with PBEsol, in which none bound the hole, and then the likeliest of them with r²SCAN+rVV10. In r²SCAN+rVV10, at that k-point, the undistorted cell's highest filled orbital is 82% on As, 11% on Ca and 7% on Sn, counting only what lies within spheres about the atoms.", "No self-trapped hole was found. Held on a pair of As that were 3.43 Å apart, it costs 0.27 eV more than a free hole at the valence-band top, and is on the verge of spreading out. So the trapping energy is given as 0. A large polaron, wider than the cell, isn't ruled out.", "A starting distortion around a single atom was calculated for As and Ca, and for no other element. A lower state may have been missed, since the starting structures covered two of the three sites of As and two of the three sites of Ca.", "The remaining notes are on the crystal's structure and ground state.", "At its size, the gap in r²SCAN+rVV10 is typically 20 to 40% too narrow, by our tests, and can be under half the real one."]}, "run_times": {"this_property": ["Our DFT code, r²SCAN single point (26 atoms, 20 k-points): 49 s on 4 vCPUs (AMD EPYC).", "Our DFT code, r²SCAN single point (26 atoms, 72 k-points): 22 s on 16 vCPUs (AMD EPYC).", "Our DFT code, r²SCAN single point with band energies, 2 runs (26 atoms, 40 k-points): 20 s (bands at 21 k-points) and 45 s (bands at 75 k-points) on 16 vCPUs (AMD EPYC).", "Our DFT code, r²SCAN DFPT Γ-point phonons, permittivity and Born charges with their ground state (26 atoms, 72 k-points, further k-points of its own for the field's response): 9.7 min on 16 vCPUs (AMD EPYC).", "pydefect, finite-size charge corrections: 3 s on 4 vCPUs (AMD EPYC)."]}}